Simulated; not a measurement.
{"series": "CHCHCHCH* + O* → CHCHCHC* + OH*, on the clean faces of conductors", "what_changes": "the face", "about": "These values are gathered from the members' own records, and the series may have further members that aren't given here. A pair of members is compared in the methods that have both. The methods disagree on it if two put it in opposite orders, each by more than any stated margin, and it's otherwise too close to tell if one is within that margin. Signs are counted likewise. A percentage is null where the mean size is within the margin. Agreement between methods doesn't show that they're right.", "quantities": [{"quantity": "the reaction's energy, in eV", "methods_and_checks": ["Plane-wave PAW DFT. rev-vdW-DF2 made the structures and vibrations, from starts that learned potentials proposed, and r²SCAN+rVV10, optB88-vdW and RPBE are single points on those structures. optB88-vdW is close kin to rev-vdW-DF2, so their agreement shows little, and RPBE has no dispersion, so it binds large fragments too weakly. A star marks what is adsorbed. Each fragment is alone in its cell on a clean face, where a film that grows is crowded and rough. Energies are electronic, with no zero-point energy unless they say so. Against 9 binding energies of H, O and small molecules on Ru, Rh and Ir, derived from measurements, the mean absolute error was 0.33 eV (29% of the mean size) in rev-vdW-DF2, 0.49 (43%) in r²SCAN+rVV10, 0.33 (29%) in optB88-vdW and 0.29 (25%) in RPBE. In rev-vdW-DF2, all of them were too strong. RPBE's error is mostly that of NH₃ and two alkanes, which it binds too weakly or not at all. In rev-vdW-DF2, 7 differences between them of over 0.2 eV (0.61 on average) were 25% off, and 100% had the right sign. So rev-vdW-DF2 missed our pass mark (0.2 eV and 25%, with differences under 50% off and 85% right in sign). Trends between faces are barely tested. No measured case had a halogen, a precursor or a large ligand, or was on Mo or a compound."], "members": [{"member": "Mo(110)", "rev-vdW-DF2": 0.76, "r²SCAN+rVV10": 0.75, "optB88-vdW": 0.75, "RPBE": 0.75}, {"member": "Ru(0001)", "rev-vdW-DF2": 0.37, "r²SCAN+rVV10": 0.4, "optB88-vdW": 0.36, "RPBE": 0.32}], "agreement": {"margin": 0.05, "all methods but RPBE": {"on_each_member's_sign": {"agree": 2, "disagree": 0}, "on_each_pair's_order": {"agree": 1, "disagree": 0}}, "all methods": {"on_each_member's_sign": {"agree": 2, "disagree": 0}, "on_each_pair's_order": {"agree": 1, "disagree": 0}}, "r²SCAN+rVV10 against rev-vdW-DF2": {"on_each_member's_sign": {"agree": 2, "disagree": 0}, "on_each_pair's_order": {"agree": 1, "disagree": 0}, "mean_difference": 0.01, "mean_absolute_difference_as_percent_of_the_mean_size": 3.5, "mean_absolute_difference_in_changes_between_members_as_percent_of_their_mean_size": 10.3}, "optB88-vdW against rev-vdW-DF2": {"on_each_member's_sign": {"agree": 2, "disagree": 0}, "on_each_pair's_order": {"agree": 1, "disagree": 0}, "mean_difference": -0.01, "mean_absolute_difference_as_percent_of_the_mean_size": 1.8, "mean_absolute_difference_in_changes_between_members_as_percent_of_their_mean_size": 0.0}, "RPBE against rev-vdW-DF2": {"on_each_member's_sign": {"agree": 2, "disagree": 0}, "on_each_pair's_order": {"agree": 1, "disagree": 0}, "mean_difference": -0.03, "mean_absolute_difference_as_percent_of_the_mean_size": 5.3, "mean_absolute_difference_in_changes_between_members_as_percent_of_their_mean_size": 10.3}}}, {"quantity": "the barrier, as the rise from the reactants to the highest of them, the top and the products, in eV", "methods_and_checks": ["Plane-wave PAW DFT. rev-vdW-DF2 made the structures and vibrations, from starts that learned potentials proposed, and r²SCAN+rVV10, optB88-vdW and RPBE are single points on those structures. optB88-vdW is close kin to rev-vdW-DF2, so their agreement shows little, and RPBE has no dispersion, so it binds large fragments too weakly. A star marks what is adsorbed. Each fragment is alone in its cell on a clean face, where a film that grows is crowded and rough. Energies are electronic, with no zero-point energy unless they say so. Against 15 barriers of small molecules on Ru, Rh, Ir and NiAl, derived from measurements (three are those of functionals that match molecular beams, one of them RPBE), the mean absolute error was 0.41 eV (46% of the mean size) in rev-vdW-DF2, 0.50 (55%) in r²SCAN+rVV10, 0.35 (39%) in optB88-vdW and 0.16 (18%) in RPBE. On average rev-vdW-DF2 put the 7 from the gas 0.56 eV (77%) too low, the 5 splittings on the surface 0.29 eV (31%) too low and the 3 recombinations 0.28 eV (22%) too high. In rev-vdW-DF2, 29 differences between them of over 0.2 eV (0.87 on average) were 58% off, and 86% had the right sign. So rev-vdW-DF2 missed our pass mark (0.2 eV and 25%, with differences under 50% off and 85% right in sign). RPBE met it. Trends between faces are barely tested. No measured case had a halogen, a precursor or a large ligand, or was on Mo or a silicide."], "members": [{"member": "Mo(110)", "rev-vdW-DF2": 1.25, "r²SCAN+rVV10": 1.32, "optB88-vdW": 1.3, "RPBE": 1.28}, {"member": "Ru(0001)", "rev-vdW-DF2": 1.47, "r²SCAN+rVV10": 1.6, "optB88-vdW": 1.51, "RPBE": 1.46}], "agreement": {"margin": 0.05, "all methods but RPBE": {"on_each_member's_sign": {"agree": 2, "disagree": 0}, "on_each_pair's_order": {"agree": 1, "disagree": 0}}, "all methods": {"on_each_member's_sign": {"agree": 2, "disagree": 0}, "on_each_pair's_order": {"agree": 1, "disagree": 0}}, "r²SCAN+rVV10 against rev-vdW-DF2": {"on_each_member's_sign": {"agree": 2, "disagree": 0}, "on_each_pair's_order": {"agree": 1, "disagree": 0}, "mean_difference": 0.1, "mean_absolute_difference_as_percent_of_the_mean_size": 7.4, "mean_absolute_difference_in_changes_between_members_as_percent_of_their_mean_size": 27.3}, "optB88-vdW against rev-vdW-DF2": {"on_each_member's_sign": {"agree": 2, "disagree": 0}, "on_each_pair's_order": {"agree": 1, "disagree": 0}, "mean_difference": 0.045, "mean_absolute_difference_as_percent_of_the_mean_size": 3.3, "mean_absolute_difference_in_changes_between_members_as_percent_of_their_mean_size": 4.5}, "RPBE against rev-vdW-DF2": {"on_each_member's_sign": {"agree": 2, "disagree": 0}, "on_each_pair's_order": {"agree": 1, "disagree": 0}, "mean_difference": 0.01, "mean_absolute_difference_as_percent_of_the_mean_size": 1.5, "mean_absolute_difference_in_changes_between_members_as_percent_of_their_mean_size": 18.2}}}]}